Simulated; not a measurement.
{"material": "amorphous Ta₅₈Hf₂₆Zn₉Nb₇ oxide", "family": "optical oxide films and glasses", "design": {"base": "Ta", "second": "Hf", "second_percent": 26, "third": "Zn", "third_percent": 9, "fourth": "Nb", "fourth_percent": 7}, "nominal_atomic_percent": {"Hf": 8.04, "Nb": 2.16, "O": 69.09, "Ta": 17.93, "Zn": 2.78}, "method": "One cell of this glass, which learned potentials quenched from the melt and DFT then relaxed. One cell's values scatter about the glass's. Springs kept the hot anions from pairing. So fast a quench leaves more disorder than a real glass has, and the composition may really crystallise or unmix. VASP then calculated the cells in r²SCAN+rVV10 at one k-point, without spin. A cell counts as relaxed if no force is over 0.15 eV/Å. A learned potential proposes how the ions follow a strain or a field, and directions in which it slides are pinned. That can leave one cell's modulus a fifth too high. The moduli are Voigt's averages, an upper bound. Neighbours are counted within 1.32 times the cation's usual distance to its three nearest anions, and their means are over the cations. The mean bond length averages each kind of bond's median. The formation energy is from the elements' crystals and molecules, whose runs had their own cutoff and k-meshes, with no correction. The electrons' responses are plain r²SCAN's. The spectrum is of independent electrons on a finer mesh, with the empty bands raised by HSE06's shift. Tauc's line is fitted where α is 30,000 to 200,000 per cm, and no gap is given where it ends well below the cells' lowest transitions. The index is at 633 nm, from ε∞ in a finite field, with that spectrum's dispersion.", "check_against_measurements": {"summary": "Against measurements on dense films and bulk glasses of oxides and oxynitrides, this method's mean error, and its root-mean-square error in a change, were: density 1% low and 5% (45 cases); Young's modulus 18% low and 21% (29 cases); index 1% high and 3% (34 cases); dielectric constant κ 3% low and 37% (76 cases); Tauc gap 13% low and 23% (31 cases, and 1 with no value). Over amorphous materials of all sorts, they were 1% high and 2% for 50 bond lengths, and 1% high and 13% for 53 coordination numbers. No formation energy or thermal conductivity was compared.", "properties": {"density": {"bar": "met", "least_change_taken_as_resolved": "12%"}, "Young's modulus": {"bar": "missed, with an error in a change of 21% (23% among films), against a bar of 11% and 64% for predicting no change", "least_change_taken_as_resolved": "26%"}, "refractive index": {"bar": "missed, with an error in a change of 4.1% among films, against a bar of 3.5% and 19% for predicting no change", "least_change_taken_as_resolved": "7%"}, "dielectric constant κ": {"bar": "missed, with an error in a change of 37% (45% among films), against a bar of 15% and 90% for predicting no change", "least_change_taken_as_resolved": "57%"}, "Tauc gap": {"bar": "missed, with an error in a change of 23%, against a bar of 9% and 39% for predicting no change", "least_change_taken_as_resolved": "26%"}, "mean bond length": {"bar": "missed, with an error in a change of 2.7% among films, against a bar of 2% and 22% for predicting no change", "least_change_taken_as_resolved": "4%"}, "mean coordination number": {"bar": "missed, with an error in a change of 13% (15% among films), against a bar of 10% and 69% for predicting no change", "least_change_taken_as_resolved": "17%"}}}, "atoms_in_the_cell": {"Hf": 8, "Nb": 2, "O": 69, "Ta": 18, "Zn": 3}, "density_g_per_cm3": 7.545, "youngs_modulus_gpa": 83.379, "mean_coordination": 5.677, "mean_bond_length_angstrom": 2.01, "formation_energy_ev_per_atom": -3.092, "static_dielectric_constant": 18.838, "refractive_index": 2.079, "tauc_gap_ev": 4.787, "bulk_modulus_gpa": 77.099, "shear_modulus_gpa": 31.589, "electronic_dielectric_constant": 4.159, "hse06_gap_between_levels_at_gamma_ev": 4.692, "failures": [], "structure_from_the_learned_potential": {"cubic_cell_side_angstrom": 11.102, "positions_angstrom": {"Hf": [[8.478, 10.471, 2.088], [7.162, 5.143, 6.299], [9.165, 7.363, 0.964], [10.255, 10.149, 8.169], [7.491, 5.824, 3.188], [4.231, 6.481, 4.414], [2.605, 8.634, 7.974], [1.551, 7.26, 1.648]], "Nb": [[5.44, 9.816, 5.814], [5.416, 8.293, 1.816]], "O": [[8.773, 0.416, 0.068], [5.071, 6.489, 6.387], [3.995, 2.708, 2.583], [9.037, 7.618, 10.013], [5.635, 3.928, 7.066], [8.262, 4.423, 4.556], [0.012, 10.763, 9.902], [0.658, 2.422, 9.702], [1.893, 1.181, 7.503], [1.511, 8.895, 0.527], [6.782, 9.574, 1.723], [3.383, 4.78, 5.564], [0.774, 9.087, 7.745], [8.302, 1.302, 2.543], [6.963, 8.886, 6.154], [0.834, 5.994, 3.28], [0.22, 1.093, 1.319], [4.211, 9.448, 7.111], [2.496, 10.787, 2.315], [5.964, 10.966, 9.9], [10.458, 0.257, 6.634], [2.589, 0.751, 10.447], [7.687, 6.368, 7.759], [7.161, 1.653, 7.904], [3.137, 3.302, 10.669], [9.724, 9.2, 1.333], [5.855, 7.256, 3.403], [4.042, 2.25, 5.677], [2.154, 10.598, 5.26], [8.532, 3.915, 7.217], [10.98, 6.555, 0.878], [6.933, 6.975, 1.14], [5.091, 4.769, 0.709], [3.645, 5.06, 3.131], [7.081, 2.373, 10.664], [2.645, 7.684, 5.252], [1.434, 3.51, 1.934], [9.44, 1.369, 8.846], [1.139, 8.574, 3.291], [8.416, 9.928, 4.065], [5.779, 4.964, 4.446], [2.535, 5.764, 0.833], [5.894, 0.433, 6.071], [9.669, 3.065, 0.203], [1.6, 2.472, 4.639], [10.518, 8.084, 5.117], [3.504, 7.912, 2.707], [8.92, 5.325, 1.666], [0.026, 0.622, 4.078], [4.433, 9.858, 0.894], [2.766, 6.682, 8.006], [4.92, 5.409, 9.118], [0.645, 5.64, 6.076], [7.499, 5.14, 10.44], [10.106, 3.147, 3.185], [2.683, 3.833, 7.914], [4.642, 9.649, 4.109], [3.2, 9.326, 9.699], [6.261, 7.88, 9.447], [7.714, 6.71, 5.145], [9.2, 8.599, 7.114], [4.318, 1.688, 8.501], [11.025, 2.715, 6.564], [4.654, 7.446, 0.296], [7.189, 3.749, 2.265], [8.557, 1.749, 5.428], [8.256, 10.071, 8.882], [8.754, 7.441, 3.133], [6.178, 2.476, 4.356]], "Ta": [[7.976, 8.004, 8.574], [2.466, 2.276, 9.181], [9.274, 2.264, 7.091], [2.643, 9.593, 3.72], [7.973, 3.734, 0.506], [5.794, 6.036, 10.666], [0.472, 2.081, 2.992], [0.999, 0.975, 5.857], [10.552, 1.266, 10.699], [2.705, 10.295, 0.343], [7.977, 2.61, 3.824], [5.371, 2.024, 7.082], [0.867, 6.963, 4.874], [3.232, 4.098, 1.296], [3.949, 5.345, 7.484], [8.656, 8.369, 5.041], [4.472, 3.446, 4.239], [7.507, 0.734, 9.651]], "Zn": [[5.121, 9.303, 9.991], [10.824, 4.805, 1.992], [1.5, 3.94, 6.183]]}}, "structure_relaxed_by_dft": {"cubic_cell_side_angstrom": 11.074, "positions_angstrom": {"Hf": [[8.465, 10.473, 2.012], [7.152, 5.137, 6.293], [9.154, 7.314, 0.962], [10.233, 10.103, 8.139], [7.461, 5.814, 3.206], [4.213, 6.484, 4.412], [2.602, 8.6, 7.819], [1.559, 7.205, 1.665]], "Nb": [[5.43, 9.811, 5.729], [5.402, 8.289, 1.818]], "O": [[8.736, 0.39, 0.051], [5.034, 6.496, 6.381], [4.021, 2.679, 2.597], [9.06, 7.583, 9.991], [5.613, 3.936, 7.05], [8.261, 4.419, 4.557], [0.014, 10.707, 9.874], [0.65, 2.421, 9.667], [1.908, 1.148, 7.512], [1.478, 8.827, 0.537], [6.762, 9.566, 1.663], [3.362, 4.785, 5.545], [0.766, 9.07, 7.623], [8.208, 1.329, 2.504], [6.951, 8.883, 6.05], [0.854, 5.984, 3.32], [0.178, 1.049, 1.321], [4.28, 9.433, 7.094], [2.459, 10.793, 2.263], [5.908, 10.934, 9.833], [10.441, 0.282, 6.637], [2.583, 0.738, 10.378], [7.609, 6.355, 7.772], [7.164, 1.651, 7.867], [3.143, 3.271, 10.643], [9.701, 9.149, 1.326], [5.847, 7.267, 3.416], [3.992, 2.237, 5.677], [2.217, 10.585, 5.262], [8.528, 3.911, 7.197], [10.961, 6.487, 0.905], [6.931, 6.956, 1.164], [5.121, 4.716, 0.706], [3.668, 5.046, 3.116], [7.026, 2.346, 10.661], [2.641, 7.72, 5.311], [1.453, 3.466, 1.948], [9.412, 1.365, 8.845], [1.136, 8.56, 3.288], [8.397, 9.93, 3.988], [5.766, 4.989, 4.453], [2.549, 5.716, 0.833], [5.907, 0.443, 6.014], [9.617, 3.018, 0.231], [1.587, 2.478, 4.642], [10.5, 8.165, 5.117], [3.478, 7.874, 2.749], [8.892, 5.285, 1.701], [0.079, 0.577, 4.076], [4.37, 9.783, 0.846], [2.737, 6.66, 8.001], [4.926, 5.414, 9.111], [0.598, 5.687, 6.096], [7.522, 5.116, 10.445], [10.062, 3.093, 3.196], [2.661, 3.838, 7.894], [4.641, 9.66, 4.002], [3.115, 9.275, 9.599], [6.26, 7.874, 9.501], [7.715, 6.69, 5.148], [9.146, 8.573, 7.099], [4.33, 1.704, 8.464], [11.024, 2.721, 6.567], [4.624, 7.371, 0.356], [7.125, 3.754, 2.321], [8.577, 1.72, 5.411], [8.222, 10.041, 8.863], [8.749, 7.422, 3.132], [6.185, 2.52, 4.482]], "Ta": [[7.963, 7.985, 8.581], [2.469, 2.26, 9.134], [9.268, 2.253, 7.086], [2.637, 9.609, 3.678], [7.92, 3.695, 0.552], [5.818, 6.027, 10.659], [0.486, 2.053, 2.975], [1.021, 0.979, 5.845], [10.523, 1.264, 10.653], [2.646, 10.238, 0.292], [7.975, 2.611, 3.839], [5.372, 2.03, 7.027], [0.854, 7.009, 4.892], [3.277, 4.065, 1.291], [3.941, 5.333, 7.495], [8.634, 8.37, 4.975], [4.464, 3.452, 4.25], [7.457, 0.732, 9.614]], "Zn": [[5.038, 9.282, 9.884], [10.807, 4.762, 2.028], [1.467, 3.989, 6.174]]}}, "run_times": ["melt and quench on the learned potential PET-MAD-S 1.6 (with VASP's single points, to correct its pressure), 6 runs (98 to 100 atoms): 7,587 to 12,648 s each on 4 vCPUs (AMD EPYC).", "r²SCAN+rVV10 relaxation in VASP, 6 runs (98 to 100 atoms): 897 to 3,237 s each on 16 vCPUs (AMD EPYC, Intel Xeon).", "r²SCAN response to a field in VASP, 4 runs (98 to 100 atoms): 2,519 to 3,746 s each on 16 vCPUs (AMD EPYC).", "r²SCAN+rVV10 force constants in VASP, 4 runs (98 to 100 atoms): 1,036 to 2,189 s each on 16 vCPUs (AMD EPYC, Intel Xeon).", "r²SCAN+rVV10 elastic constants in VASP, 6 runs (98 to 100 atoms): 2,197 to 3,502 s each on 16 vCPUs (AMD EPYC).", "HSE06 levels in VASP, 4 runs (98 to 100 atoms): 301 to 469 s each on 16 vCPUs (AMD EPYC, Intel Xeon).", "r²SCAN optical spectrum in VASP, 4 runs (98 to 100 atoms): 1,071 to 1,547 s each on 16 vCPUs (AMD EPYC, Intel Xeon)."]}